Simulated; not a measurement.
{"formula": "PbMo6Se8", "space_group": "R-3", "property": "electric field gradients and quadrupole couplings", "method": {"name": "r²SCAN", "program": "dft", "known_error": "In our tests on 74 crystals, 83 quadrupole couplings of various elements lay typically 10% from the measured ones, and within 25% four times in five, though small ones can be far off."}, "notes": ["The gradients are for atoms at rest. Vzz is the tensor's principal value of largest size. A coupling is the size of eQVzz/h, for the isotope's tabulated quadrupole moment Q (Stone, IAEA, INDC(NDS)-0833, 2021). A site's number counts its element's sites in the structure's order.", "Spin–orbit coupling is left out, which can move the gradients at and beside Pb. In our tests it moved some heavy elements' by next to nothing, and Bi's in Bi₂Se₃ by over half.", "We haven't compared a gradient at Pb with measurement, so the known error doesn't cover it."], "caution": "Some of these results are doubtful; see the notes after them.", "values": {"sites": {"Pb": {"Vzz_1e21_V_per_m2": -18.3, "asymmetry": 0.0}, "Mo": {"Vzz_1e21_V_per_m2": -2.86, "asymmetry": 0.62, "Vzz_axis": "at 24° to its shortest bond (to Se)", "isotope": "95Mo", "quadrupole_coupling_size_MHz": 1.52, "highest_NQR_line_MHz": 0.429}, "Se1": {"Vzz_1e21_V_per_m2": 4.01, "asymmetry": 0.0}, "Se2": {"Vzz_1e21_V_per_m2": -8.47, "asymmetry": 0.38}}}, "structure": {"cell": {"a": 9.652, "c": 12.051}, "sites": [["Pb", "3a", 0, 0, 0], ["Mo", "18f", 0.0134, 0.1655, 0.4083], ["Se", "6c", 0, 0, 0.2434], ["Se", "18f", 0.0052, 0.3716, 0.2508]], "relaxed_in": "r²SCAN", "starting_structure": "a calculated one from the Materials Project"}, "ground_state": {"method": "r²SCAN", "program": "dft", "energy_above_hull_meV_per_atom": 1, "magnetic_order": "none"}, "notes_on_the_results": {"notes": ["By Löwdin's projections, Mo's d orbitals hold 5.21 electrons, and dxy + dx²−y² − (dxz + dyz)/2 − dz² is −0.02, with z along the axis of Vzz. These counts move charge from anions to cations, so they compare only between sites with like neighbours, and to about 0.03 electron. A positive imbalance makes Vzz more positive, but uneven p orbitals, which aren't counted, often outweigh it.", "At Pb, Se1 and Se2, a coarser mesh of k-points may change the gradient by up to a quarter, or by 0.04 × 10²¹ V/m² where it is small.", "The remaining notes are on the crystal's structure and ground state.", "The ground state's Fermi level lies about 0.2 eV below a gap of about 1.0 eV, with 2 holes between them for every 15 atoms."]}, "run_times": {"this_property": ["r²SCAN single point with electric field gradients, 2 runs (15 atoms): 14 s (250 k-points) and 25 s (648 k-points) on 16 vCPUs (AMD EPYC).", "r²SCAN single point (15 atoms, 250 k-points): 16 s on 16 vCPUs (AMD EPYC).", "Together these used 15 vCPU-minutes."]}}